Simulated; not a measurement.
{"formula": "YZnGa", "space_group": "P6_3/mmc", "property": "electric field gradients and quadrupole couplings", "method": {"name": "r²SCAN", "program": "dft", "known_error": "In our tests on 74 crystals, 83 quadrupole couplings of various elements lay typically 10% from the measured ones, and within 25% four times in five, though small ones can be far off."}, "notes": ["The gradients are for atoms at rest. Vzz is the tensor's principal value of largest size. A coupling is the size of eQVzz/h, for the isotope's tabulated quadrupole moment Q (Stone, IAEA, INDC(NDS)-0833, 2021).", "The remaining notes are on the crystal's structure and ground state.", "A real form can lie above another if it is made at high pressure or temperature. DFT can also misrank two forms, as r²SCAN puts rutile above anatase, and hcp Co above bcc."], "caution": "Some of these results are doubtful; see the notes after them.", "structure": {"cell": {"a": 4.344, "c": 7.376}, "sites": [["Y", "2a", 0, 0, 0], ["Zn", "2c", "1/3", "2/3", 0.25], ["Ga", "2d", "1/3", "2/3", 0.75]], "relaxed_in": "r²SCAN", "starting_structure": "a calculated one from the Open Quantum Materials Database"}, "values": {"sites": {"Y": {"Vzz_1e21_V_per_m2": -1.88, "asymmetry": 0.0}, "Zn": {"Vzz_1e21_V_per_m2": 7.41, "asymmetry": 0.0, "isotope": "67Zn", "quadrupole_coupling_size_MHz": 21.8, "highest_NQR_line_MHz": 6.55}, "Ga": {"Vzz_1e21_V_per_m2": 4.31, "asymmetry": 0.0, "Vzz_axis": "along c", "isotope": "69Ga", "quadrupole_coupling_size_MHz": 17.8, "highest_NQR_line_MHz": 8.92}}}, "ground_state": {"method": "r²SCAN", "program": "dft", "energy_above_hull_meV_per_atom": 24, "magnetic_order": "none"}, "notes_on_the_results": {"notes": ["By Löwdin's projections, Ga's p orbital along the axis of Vzz holds 1.01 electrons, and the two across it 1.05 each on average. These counts move charge from anions to cations, so they compare only between sites with like neighbours, and to about 0.03 electron. In our tests an imbalance of under 0.2 electron followed the gradient poorly.", "At Y and Zn, a coarser mesh of k-points may change the gradient by up to a quarter, or by 0.04 × 10²¹ V/m² where it is small.", "The remaining notes are on the crystal's structure and ground state.", "The crystal's relaxation began in space group Pnma with 12 atoms in the primitive cell, and ended within 0.03 Å of the higher symmetry of space group P6_3/mmc.", "The crystal lies 24 meV per atom above another structure of this formula, one built by analogy with a form of ErZnGa, in space group P6_3mc."]}, "run_times": {"this_property": ["r²SCAN single point with electric field gradients, 2 runs (6 atoms): 23 s (2,025 k-points) and 37 s (3,971 k-points) on 4 vCPUs (Intel Xeon).", "r²SCAN single point (6 atoms, 1,008 k-points): 18 s on 4 vCPUs (Intel Xeon).", "Together these used 5.2 vCPU-minutes."]}}